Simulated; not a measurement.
{"reaction": "[WOF₅]⁻ + e⁻ ⇌ [WOF₅]²⁻", "what": "Reduction of W(VI) with 5 × fluoride, at a net charge of −1, to W(V), with no proton", "ligand": {"name": "fluoride", "as_a_neutral_molecule": "HF", "SMILES_without_its_movable_protons,_and_with_its_donors_numbered": "[F-:1]"}, "about": "An equilibrium in water at 25 °C and infinite dilution, of the sort that decides what wet etches, cleans and polishes dissolve and keep in solution. A complex here has one central atom, and is given in its lowest form found, with whatever number of bound waters that has. Ions and ligands are crossed to fill series, so many of these species would really precipitate, polymerise or react further, or form too slowly to be seen, and none of that is considered.", "series": ["Reduction of M(VI) with 5 × fluoride, at a net charge of −1, to M(V), with no proton", "Reduction of W(VI) with 5 × L, at a net charge of −1, to W(V), with no proton", "Reduction of W(VI) with n × fluoride, at a net charge of −1, to W(V), with no proton", "Reduction of W(VI) with 5 × fluoride, at a net charge of q, to W(V), with no proton"], "method": {"solvent": "There are two models of the water, both inside a continuum. The fuller one gives each solute 12 explicit outer waters, beyond any that are bound to its centre. The other has no outer waters. The continuum has no hydrogen bonds, and hydrates small or highly charged ions too weakly, so without outer waters a reaction that neutralises charge is often too favourable by many powers of ten.", "structures": "The learned potential OrbMol-v2, with a cheap continuum and corrections from DFT, searched the number of bound waters, the donors, the protons' places, the shape and the conformation. The lowest forms were then relaxed in B3LYP-D4 by PySCF, in C-PCM water with SMD's radii, with def2-SVP on H to F, def2-TZVP on heavier atoms (less the main groups' f functions), and diffuse functions on N, chalcogens and halogens. They were ranked by their free energy in ωB97M-V, the main method, less 8 kJ/mol for each bound water, which is our estimate of its gain from outer waters. The lowest was given outer waters, as were any close second and any likely form with one or two more bound waters, which may last only among outer ones. The lowest of those was then taken, by that method and the potential's vibrations, or by DFT's own where those were in doubt. It's used in every method. The model with no outer waters uses the form from which that cluster was begun, which needn't be its own lowest. Except under its clusters, a species is described below as it is with no outer waters.", "outer_waters": "The learned potential searched about 250 arrangements of the outer waters on that form, and B3LYP-D4 relaxed the whole of the likeliest cluster in which the solute keeps its protons and ligands. Its vibrations are from one-sided differences of DFT's forces, less the potential's estimate of their anharmonic error. A solute X has the chemical potential of X(H₂O)₁₂, less that of (H₂O)₁₂ at a twelfth of the liquid's concentration. One minimum so stands for the liquid's many arrangements. Bound waters may come off as it relaxes, which leaves more than 12 outer ones, and those further ones are subtracted at water's own chemical potential. The solute's conformation isn't searched again among the waters, so it may keep an inner hydrogen bond that they would really open. A free ligand, or an ion with only water's ligands, usually has the mean of two or three independent searches. Any CCSD(T) value with outer waters is ωB97M-V's, plus what CCSD(T) changes in the reaction without them, in which each proton is for this counted as H₃O⁺ less H₂O. There is none if a species has another form among the waters.", "free_energies": "All methods share the terms for nuclear motion: a rigid rotor with B3LYP-D4's unscaled harmonic vibrations, from differences of its forces, with Grimme's free-rotor entropy for modes under about 100 cm⁻¹. Small imaginary wavenumbers, which waters' nearly free turns often give, count as real. The terms include the spin's multiplicity and the symmetry number, which for a complex and its clusters is that of its donors on the nearest ideal polyhedron, halved if it's chiral and its ligand isn't. A linear complex has the whole molecule's, if that is larger. Other forms, conformers and orbital degeneracy aren't counted. Solutes are at 1 mol/L, and water is the pure liquid.", "stand_ins": "So it searched again, with a closed-shell element standing in for the centre, for the forms and outer waters of [WOF₅]⁻, and for the forms and outer waters of [WOF₅]²⁻. DFT relaxed both results with the real element, and the second was taken if it was clearly lower or a new form.", "energies": "Final energies are single points by PySCF, in the def2-TZVPD basis with density fitting, in SMD's continuum of water at 25 °C, with SMD18's radii for Br and I and at least 2 Å for each metal. Elements past Kr have def2's scalar-relativistic core potentials, and there is no other relativity, no spin–orbit coupling and no counterpoise correction. The second continuum is C-PCM, with 1.2 times the van der Waals radii (1.32 Å for H, and at least 2.4 Å for metals) and no surface tensions. The values in a vacuum are on the same structures. There most ions with two or more negative charges don't bind their last electrons, which only the basis holds in. Open shells are unrestricted. Several fillings of the centre's open shell were tried where its levels lie close.", "water": "With outer waters, a water molecule's chemical potential is the step from (H₂O)₁₂ to (H₂O)₁₃, by the means of about 16 searches of each. Without them, it's that of one molecule in the continuum, at 55.34 mol/L.", "protons": "With outer waters, the proton's chemical potential is calculated, as the step from (H₂O)₁₂ to H⁺(H₂O)₁₂. Without them it isn't calculated: its hydration free energy is −1112.5 kJ/mol, which Tissandier and colleagues derived from measurements (as given by Kelly, Cramer and Truhlar, J. Phys. Chem. B 111, 408).", "electrons": "The electron is at the standard hydrogen electrode, with H₂ gas at 1 bar calculated in the same method.", "properties": "Charges, spins and Wiberg's bond orders are of ωB97M-V's orbitals in SMD, in intrinsic atomic orbitals that are built on the free atoms' Hartree–Fock orbitals. The frontier levels are that calculation's too, where the lowest empty one is often a diffuse state, and the dipole is about the centre of mass.", "tests": "Of 464 species that were searched again with twice the starts, 13 came out over 14 kJ/mol lower with outer waters, which is 2.5 powers of ten in a constant, and 13 as much higher. The largest fall was 25 kJ/mol. Of 925 searches of outer waters on ions that had several, 1 ended over 25 kJ/mol above their middle one, or the lower of two. Such a stray is left out, but wouldn't be noticed in a complex with a ligand, which nearly always has only one. In 189 reactions with no outer waters, ωB97M-V/def2-QZVPPD was 2.9 kJ/mol from the main method on average (4.2% of their free energies' mean size). In 189 reactions with no outer waters, ωB97M-V by Psi4 was 0.9 kJ/mol from the main method on average (1.3% of their free energies' mean size).", "runs": "The runs below include those on rival forms, whose warnings needn't apply to the forms that are used."}, "results": [{"model": "with 12 outer waters", "equation": "[WOF₅]⁻ + e⁻ ⇌ [WOF₅]²⁻", "known_error": "Against 76 potentials that were measured, or follow from measured constants, ωB97M-V's values with 12 outer waters were 0.20 V off on average (34% of their mean size), with a mean error of +0.12. The other methods' average misses were: PBE0-D3(BJ) 0.19, r²SCAN-D4 0.31, CCSD(T) 0.08 (on 12). Between like-charged cases that differ only in the ion or the ligand, the 104 changes were off by 35% of their measured mean size, and 96% of the 83 of 0.2 V or more had the right sign. Within one oxidation state, the 46 changes were off by 14% of their measured mean size, and 100% of the 35 of 0.2 V or more had the right sign. The check of ωB97M-V, whose marks were 0.3 V, 50% and 85%, was passed. For the 4 with this case's charges, the mean error was +0.44. Too few have this ion or this ligand to give an error for those.", "scatter": "Independent searches of one solute's outer waters scatter by about 6 kJ/mol, which here is a standard deviation of about 0.08 in the value.", "standard potential against the hydrogen electrode, in V": {"ωB97M-V": -0.05, "PBE0-D3(BJ)": -0.15, "r²SCAN-D4": -0.45}, "agreement": "The 3 methods agree in sign, and span 0.40. They share the structures and the model of the water, whose errors aren't in that spread."}, {"model": "with no outer waters", "equation": "[WOF₅]⁻ + e⁻ ⇌ [WOF₅]²⁻", "known_error": "Against 76 potentials that were measured, or follow from measured constants, ωB97M-V's values with no outer waters were 0.47 V off on average (83% of their mean size), with a mean error of +0.43. The other methods' average misses were: PBE0-D3(BJ) 0.36, r²SCAN-D4 0.27, LC-ωPBE-D3(BJ) 0.44, CCSD(T) 0.29 (on 12). Between like-charged cases that differ only in the ion or the ligand, the 104 changes were off by 29% of their measured mean size, and 99% of the 83 of 0.2 V or more had the right sign. Within one oxidation state, the 46 changes were off by 18% of their measured mean size, and 100% of the 35 of 0.2 V or more had the right sign. The check of ωB97M-V, whose marks were 0.3 V, 50% and 85%, was missed. For the 4 with this case's charges, the mean error was +0.18. Too few have this ion or this ligand to give an error for those.", "standard potential against the hydrogen electrode, in V": {"ωB97M-V": -0.21, "PBE0-D3(BJ)": -0.5, "r²SCAN-D4": -0.8, "LC-ωPBE-D3(BJ)": -0.32}, "agreement": "The 4 methods agree in sign, and span 0.59, or 281% of ωB97M-V's value. They share the structures and the model of the water, whose errors aren't in that spread.", "in_another_continuum": {"ωB97M-V in C-PCM": -0.28}}], "free_energy's_parts_kJ_per_mol, with H₂ as the reductant": {"ωB97M-V energy in a vacuum": 1792.8, "ωB97M-V SMD solvation": -636.2, "the protons' cited hydration": -1112.5, "B3LYP-D4 nuclear motion, with spin and symmetry": -23.5, "total with no outer waters": 20.6, "ωB97M-V change to the model with outer waters": -15.9, "total with 12 outer waters": 4.8}, "species": [{"species": "[WOF₅]⁻", "spin": "singlet", "coordination_number": 6, "shape": "octahedral", "opposite_each_other": ["F and F", "F and F", "F and O"], "bonds_to_the_centre": [{"donor": "F", "B3LYP-D4_lengths_Å": [1.898, 1.898, 1.898, 1.899, 1.995], "ωB97M-V_bond_orders": [0.68, 0.68, 0.68, 0.68, 0.47]}, {"donor": "O", "B3LYP-D4_lengths_Å": [1.717], "ωB97M-V_bond_orders": [1.79]}], "ωB97M-V_charges_e": {"W": 2.35, "F, on average": -0.55, "O": -0.62}, "ωB97M-V_levels_eV": {"highest filled": -12.393, "lowest empty": -0.762}, "ωB97M-V_dipole_D": 1.68, "ωB97M-V_SMD_solvation_energy_kJ_per_mol": -200.2, "B3LYP-D4_zero_point_energy_kJ_per_mol": 35.1, "symmetry_number": 4, "searched": {"relaxations by the learned potential": 704, "constitutions ranked by DFT": 15, "forms that DFT began to relax": 7}, "B3LYP-D4_harmonic_wavenumbers_cm⁻¹": "123 126 191 214 215 257 265 308 310 480 573 589 589 646 982", "B3LYP-D4_atoms_Å": "W 0.000 0.000 0.000; F 0.186 1.591 -1.018; F -1.748 0.791 0.546; F 0.668 0.915 1.523; F -1.003 -0.765 -1.419; F -0.520 -1.445 1.115; O 1.507 -0.677 -0.465", "its_clusters_with_outer_waters": [{"hydrogen_bonds_given_to_the_outer_waters": 0, "hydrogen_bonds_taken_from_them": 4, "ωB97M-V_charge_on_them_e": -0.14, "B3LYP-D4_bonds_to_the_centre_Å": {"F": [1.888, 1.888, 1.9, 1.901, 2.046], "O": [1.707]}, "ωB97M-V_chemical_potential_less_that_with_no_outer_waters_kJ_per_mol": 14.2}], "the_first_cluster's_B3LYP-D4_atoms_Å": "W 0.000 0.000 0.000; F -1.271 1.015 0.958; F -1.387 -1.489 0.209; F 0.654 -0.686 1.647; F -0.939 0.345 -1.601; F 0.966 -1.369 -0.895; O 1.170 1.229 -0.180; O -4.115 -4.159 -1.100; H -4.127 -3.174 -1.004; H -4.960 -4.457 -0.729; O 0.496 -4.212 -0.102; H -0.442 -4.505 0.041; H 0.440 -3.309 -0.452; O -0.650 -1.167 4.238; H -0.404 -2.131 4.313; H -0.083 -0.830 3.525; O -4.084 0.456 -2.865; H -4.067 -0.215 -2.143; H -4.985 0.416 -3.217; O -1.997 -5.171 0.386; H -2.748 -4.801 -0.135; H -2.214 -4.971 1.325; O -3.931 -1.426 -0.837; H -4.411 -1.118 -0.028; H -2.991 -1.419 -0.565; O -2.508 -4.466 3.030; H -3.272 -4.855 3.483; H -2.728 -3.508 2.898; O 1.765 -4.017 2.303; H 2.335 -4.798 2.370; H 1.308 -4.106 1.426; O -5.056 -0.665 1.568; H -5.064 0.297 1.683; H -4.266 -0.979 2.070; O -0.099 -3.817 4.317; H -0.935 -4.161 3.930; H 0.574 -3.933 3.602; O -2.772 -1.801 2.570; H -2.282 -1.746 1.724; H -2.125 -1.468 3.237; O -0.232 0.189 6.612; H -0.345 -0.308 5.767; H 0.616 -0.118 6.965"}, {"species": "[WOF₅]²⁻", "spin": "doublet", "spins_tried": ["doublet"], "ωB97M-V_⟨S²⟩": 0.754, "coordination_number": 6, "shape": "octahedral", "opposite_each_other": ["F and F", "F and F", "F and O"], "bonds_to_the_centre": [{"donor": "F", "B3LYP-D4_lengths_Å": [1.989, 1.989, 1.989, 1.99, 2.031], "ωB97M-V_bond_orders": [0.53, 0.53, 0.53, 0.52, 0.44]}, {"donor": "O", "B3LYP-D4_lengths_Å": [1.74], "ωB97M-V_bond_orders": [1.7]}], "ωB97M-V_charges_e": {"W": 2.06, "F, on average": -0.66, "O": -0.78}, "ωB97M-V_spin_on_the_centre": 0.92, "ωB97M-V_levels_eV": {"highest filled": -7.112, "lowest empty": 1.133}, "ωB97M-V_dipole_D": 0.99, "ωB97M-V_SMD_solvation_energy_kJ_per_mol": -836.4, "B3LYP-D4_zero_point_energy_kJ_per_mol": 31.1, "symmetry_number": 4, "searched": {"relaxations by the learned potential": 352, "constitutions ranked by DFT": 4, "forms that DFT began to relax": 11}, "B3LYP-D4_harmonic_wavenumbers_cm⁻¹": "141 142 166 170 220 230 230 268 269 424 488 488 496 545 924", "B3LYP-D4_atoms_Å": "W 0.000 0.000 0.000; F 0.429 0.889 -1.726; F -1.555 1.306 0.029; F -1.288 -1.179 -0.954; F -0.762 -0.608 1.735; F 0.960 1.455 0.958; O 1.333 -1.118 -0.026", "its_clusters_with_outer_waters": [{"hydrogen_bonds_given_to_the_outer_waters": 0, "hydrogen_bonds_taken_from_them": 7, "ωB97M-V_charge_on_them_e": -0.36, "B3LYP-D4_bonds_to_the_centre_Å": {"F": [1.978, 1.984, 1.985, 1.987, 2.072], "O": [1.729]}, "ωB97M-V_chemical_potential_less_that_with_no_outer_waters_kJ_per_mol": -8.7}], "the_first_cluster's_B3LYP-D4_atoms_Å": "W 0.000 0.000 0.000; F 0.923 0.391 -1.716; F -0.918 1.821 -0.365; F -1.559 -0.660 -1.023; F -1.146 0.019 1.621; F 1.324 1.146 0.932; O 0.753 -1.526 0.306; O -4.120 2.335 2.534; H -4.821 3.001 2.599; H -4.425 1.708 1.825; O -2.388 -1.402 -3.477; H -2.544 -2.359 -3.472; H -2.181 -1.176 -2.545; O -3.062 -3.493 -0.531; H -3.360 -3.062 -1.346; H -2.090 -3.642 -0.665; O 0.742 -3.745 -3.288; H 0.274 -4.249 -3.970; H 0.644 -2.796 -3.561; O 0.357 -1.113 -3.974; H 0.600 -0.566 -3.200; H -0.625 -1.167 -3.927; O -1.706 3.411 1.722; H -2.577 3.036 1.998; H -1.425 2.862 0.961; O 0.138 2.850 3.685; H -0.539 3.066 2.996; H 0.010 3.519 4.373; O 3.470 0.008 2.224; H 2.711 0.432 1.774; H 3.917 0.735 2.683; O -3.405 -1.593 1.478; H -3.251 -2.262 0.769; H -2.562 -1.103 1.558; O -4.830 0.596 0.566; H -4.346 -0.226 0.826; H -4.326 0.971 -0.194; O -3.390 1.816 -1.493; H -3.662 2.746 -1.530; H -2.479 1.836 -1.127; O -0.373 -3.911 -0.764; H -0.016 -3.884 -1.685; H 0.038 -3.138 -0.329"}], "run_times": ["a search by a learned potential (OrbMol-v2, with a cheap continuum), with single points by B3LYP-D4 in C-PCM water in PySCF, 2 runs (3 to 10 atoms): 18 to 66 s each on 8 vCPUs (AMD EPYC).", "relaxation of the likeliest forms by B3LYP-D4 in C-PCM water, in PySCF, 3 runs (10 atoms): 102 to 235 s each on 8 vCPUs (AMD EPYC, Intel Xeon).", "a search by a learned potential (OrbMol-v2, with a cheap continuum), with single points and forces by B3LYP-D4 in C-PCM water in PySCF, 2 runs (10 atoms): 82 to 115 s each on 8 vCPUs (AMD EPYC, Intel Xeon).", "a search by a learned potential (OrbMol-v2, with a cheap continuum and a closed-shell stand-in for the centre), with single points by B3LYP-D4 in C-PCM water in PySCF (10 atoms): 42 s on 8 vCPUs (Intel Xeon).", "relaxation of the likeliest forms by B3LYP-D4 in C-PCM water, in PySCF, 2 runs (3 to 7 atoms): 17 to 69 s each on 4 vCPUs (AMD EPYC).", "a search by a learned potential (OrbMol-v2, with a cheap continuum and a closed-shell stand-in for the centre), with single points and forces by B3LYP-D4 in C-PCM water in PySCF, 2 runs (10 atoms): 110 to 131 s each on 8 vCPUs (Intel Xeon).", "vibrations by B3LYP-D4 in C-PCM water, in PySCF, 4 runs (2 to 7 atoms): 5 to 196 s each on 4 vCPUs (AMD EPYC, Intel Xeon).", "def2-TZVPD single points in PySCF, in four functionals in SMD water, and in ωB97M-V also in C-PCM and a vacuum, 6 runs (2 to 7 atoms): 5 to 289 s each on 4 vCPUs (AMD EPYC, Intel Xeon).", "a search for forms with more bound waters by a learned potential (OrbMol-v2, with a cheap continuum), with single points by B3LYP-D4 in C-PCM water in PySCF (10 atoms): 27 s on 8 vCPUs (AMD EPYC).", "a search of outer waters by a learned potential (OrbMol-v2, with a cheap continuum), 2 runs (43 atoms): 812 to 930 s each on 32 vCPUs (AMD EPYC).", "relaxation with outer waters by B3LYP-D4 in C-PCM water, in PySCF, 4 runs (43 atoms): 721 to 1,447 s each on 16 vCPUs (AMD EPYC, Intel Xeon).", "a search of outer waters by a learned potential (OrbMol-v2, with a cheap continuum), with a closed-shell stand-in for the centre, 2 runs (43 atoms): 710 to 866 s each on 32 vCPUs (AMD EPYC).", "vibrations with outer waters by B3LYP-D4 in C-PCM water, in PySCF, 3 runs (43 atoms): 1,519 to 1,865 s each on 32 vCPUs (AMD EPYC, Intel Xeon).", "def2-TZVPD single points in PySCF, in three functionals in SMD water, 2 runs (43 atoms): 763 to 1,047 s each on 16 vCPUs (AMD EPYC).", "relaxation by B3LYP-D4 in C-PCM water, in PySCF (2 atoms): 17 s on 4 vCPUs (AMD EPYC)."]}